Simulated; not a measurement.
{"conductor": "Cu (fcc)", "grain_boundary": "asymmetric 35.4° boundary (1 -4 1)/(-11 -4 5) (Σ27)", "guest": "C", "series": ["C at the asymmetric 35.4° boundary (1 -4 1)/(-11 -4 5) (Σ27) of Cu (fcc)", "4.92 guests per nm² at the asymmetric 35.4° boundary (1 -4 1)/(-11 -4 5) (Σ27) of Cu (fcc)"], "method_of_the_energies": "Plane-wave PAW DFT in our DFT code, at 0 K, without vibrations or spin–orbit coupling. The periodic cell has 240 atoms, and two boundaries about 17 Å apart, which an inversion makes alike. r²SCAN relaxed its atoms (to 0.015 eV/Å, on a coarser mesh, and without the program's test for saddles) and its third vector. The energies are single points on a mesh of 24 k-points in the whole zone, in a single layer along the normal, with a Gaussian smearing of 0.15 eV extrapolated to none, and with the search for lower electronic states on. Those in PBEsol and RPBE are on r²SCAN's structures, scaled evenly to each method's own bulk volume. The plane waves fade out smoothly around 540 eV in r²SCAN, 510 eV in PBEsol and 510 eV in RPBE. The segregation energy is the mean cost of moving a guest to the boundary from the perfect crystal, so a negative one favours the boundary. In the perfect crystal the guest has the lowest of 2 forms that r²SCAN relaxed, in holes that a learned potential proposed or in an atom's place. That cell is fixed, and has 144 sites and 78 k-points. Any of the host's atoms that are gained or lost count at the bulk's energy. The clean boundary has the same cutoffs and k-points.", "method_of_the_resistance": "Landauer transmission at zero bias between two semi-infinite perfect crystals, from plane-wave PAW DFT in our DFT code, in r²SCAN, PBEsol and LAK (the meta-GGA of Lebeda, Aschebrock and Kümmel), all on one structure. The junction's potential comes from a slab of 337 atoms, with about 15 Å or more of each crystal, k-points that span 38 Å or more, a Gaussian smearing of 0.1 eV and no search for lower electronic states. Each crystal's potential comes from a bulk run of its own. The plane waves fade out smoothly around 540 eV in r²SCAN, 510 eV in PBEsol and 570 eV in LAK. The conductance per area, G, is averaged over the electrons' energies at 300 K, with the atoms at rest, and is summed over 72 inequivalent k-points in r²SCAN, on a fixed mesh of 14×10. With G₁ and G₂ the perfect crystals' ballistic conductances, the specific resistance is 1/G − (1/G₁ + 1/G₂)/2, a formula that takes the arriving electrons' directions to be randomised. 1 fΩ m² is 10⁻¹⁵ Ω m². The junction is one boundary of the periodic cell, cut midway to the next on each side, and not relaxed again. The program's second, refined self-consistent run was left out.", "structure_found_by": "The clean boundary is the lowest that r²SCAN relaxed after a search on learned potentials. Each of its repeats was given 4 guests. 2 independent searches, and one more from their best, made 4,293 trials on the learned NEP89 and PET-MAD-XS, many with annealing, that varied the guests' places and the host's atoms. The learned PET-MAD ranked the best, and another learned potential annealed the lowest again. r²SCAN relaxed 9 candidates, and this is the lowest that ended soundly, as the relaxation's mesh ranked them. No larger repeat was tried, and the search kept the boundary to a layer about 10 Å thick. The host could rebuild, so the added resistance includes any change of the host's own form, and the segregation energy any gain that the clean boundary's search had missed.", "tests": "For three lone O and C atoms at such boundaries in Ru and Cu, finer meshes at the boundary changed the segregation energy by at most 0.025 eV (2.5%). A finer sum over k-points, with 15 Å of each crystal in place of 11, changed the added resistance by at most 3% of itself. Thicker grains weren't tested with a guest. Without one, grains about 1.7 times as thick changed the resistance by 7% in MoSi2, by 4% in Cu and by under 2% in seven other conductors. On 15 ordered grain boundaries in 11 conductors, 25 Å of each crystal in the slab changed the resistance by at most 0.5%. As a second code, SIESTA with TBtrans repeated 21 of our smaller general boundaries and faults in PBEsol, on the same structures and by the same formula. Of those, 9 had guests, and all were drawn at random. Our DFT code's whole resistance differed from SIESTA's by a median 0.9%, and by at most 19%.", "lab_check": "We found no usable measurement of what a known amount of an impurity adds to a boundary's resistance. On elemental metals' clean boundaries this method missed its lab check, as in earlier studies, since real polycrystals resisted up to several times as much. These energies haven't been compared with measurements.", "geometry": {"chosen": "At random, from the boundaries with unlike planes on the two sides that fit a small periodic cell, are turned by over 15° and lie over 10° from a symmetric one, leaving out those near Σ3 to Σ11. It stands for a general boundary, but isn't a draw from a real film's.", "lower grain": {"plane": "(1 -4 1)", "along_x": "[1 0 -1]"}, "upper grain": {"plane": "(-11 -4 5)", "along_x": "[1 -4 -1]"}, "disorientation_deg": 35.4, "that_smallest_equivalent_rotation's_axis_from_the_boundary's_normal_deg": 18, "sigma": 27, "largest_strain_of_either_grain_in_the_plane_percent": 0.0, "r²SCAN_lattice_constants_A": [3.576, 3.576, 3.576]}, "doubts": ["Some of these results are doubtful; see the notes after them."], "guests_per_nm2": 4.92, "segregation_energy_eV": {"r²SCAN": -1.28, "PBEsol": -1.22, "RPBE": -1.09}, "resistance": {"r²SCAN": {"specific_resistance_fOhm_m2": 0.606, "conductance_per_fOhm_m2": 0.671, "perfect_crystal's_ballistic_conductance_per_fOhm_m2": 1.13, "percent_of_channels_reflected": 40.7, "percent_that_must_reflect_for_want_of_a_channel_at_the_same_wavevector_of_this_cell": 3.0, "change_in_the_resistance_on_every_other_k_point_percent": 0.4}, "PBEsol": {"specific_resistance_fOhm_m2": 0.597, "conductance_per_fOhm_m2": 0.6761, "perfect_crystal's_ballistic_conductance_per_fOhm_m2": 1.13, "percent_of_channels_reflected": 40.4, "percent_that_must_reflect_for_want_of_a_channel_at_the_same_wavevector_of_this_cell": 3.0, "change_in_the_resistance_on_every_other_k_point_percent": 0.2}, "LAK": {"specific_resistance_fOhm_m2": 0.616, "conductance_per_fOhm_m2": 0.6656, "perfect_crystal's_ballistic_conductance_per_fOhm_m2": 1.13, "percent_of_channels_reflected": 41.0, "percent_that_must_reflect_for_want_of_a_channel_at_the_same_wavevector_of_this_cell": 3.0, "change_in_the_resistance_on_every_other_k_point_percent": 0.4}}, "its_range_across_methods_as_percent_of_their_mean": 3.2, "resistivity_that_one_such_boundary_across_a_line_every_10_nm_would_add_uOhm_cm": {"r²SCAN": 6.06, "PBEsol": 5.97, "LAK": 6.16}, "the_clean_boundary": {"r²SCAN_energy_J_m2": 1.03, "specific_resistance_fOhm_m2": {"r²SCAN": 0.167, "PBEsol": 0.168, "LAK": 0.171}}, "added_resistance": {"fOhm_m2": {"r²SCAN": 0.439, "PBEsol": 0.429, "LAK": 0.445}, "as_percent_of_the_clean": {"r²SCAN": 262.9, "PBEsol": 255.9, "LAK": 260.1}, "agreement": "Every method has the resistance rise.", "fOhm_m2_on_every_other_k_point": {"r²SCAN": 0.442, "PBEsol": 0.432, "LAK": 0.449}}, "the_boundary": {"about": "In r²SCAN, against the perfect crystal with as many atoms. An atom is disturbed if its dozen or so nearest neighbours lie, as a root mean square, over 0.25 Å from their places on either side. Those counts, the distances and the holes are of the host's atoms alone. A guest's neighbours reach to 1.25 times its shortest bond to another element, allowing for the atoms' sizes.", "guests": [{"height_over_the_boundary's_plane_A": -1.2, "neighbours_A": [["C", 1.37], ["Cu", 1.98], ["Cu", 2.05], ["Cu", 2.12], ["Cu", 2.13], ["Cu", 2.31], ["Cu", 2.32]], "Voronoi_volume_A3": 7.6, "Bader_charge_e": -0.67}, {"height_over_the_boundary's_plane_A": 0.9, "neighbours_A": [["C", 1.35], ["Cu", 1.94], ["Cu", 1.94], ["Cu", 2.1], ["Cu", 2.13], ["Cu", 2.16]], "Voronoi_volume_A3": 7.4, "Bader_charge_e": -0.7}, {"height_over_the_boundary's_plane_A": 0.5, "neighbours_A": [["C", 1.35], ["Cu", 1.96], ["Cu", 2.06], ["Cu", 2.08], ["Cu", 2.09], ["Cu", 2.17], ["Cu", 2.36]], "Voronoi_volume_A3": 7.6, "Bader_charge_e": -0.65}, {"height_over_the_boundary's_plane_A": -0.8, "neighbours_A": [["C", 1.37], ["Cu", 1.99], ["Cu", 2.0], ["Cu", 2.07], ["Cu", 2.18], ["Cu", 2.36], ["Cu", 2.47]], "Voronoi_volume_A3": 7.8, "Bader_charge_e": -0.62}], "the_guest_in_the_bulk": {"sort": "an added atom", "neighbours_A": [["Cu", 1.9], ["Cu", 1.91], ["Cu", 1.91], ["Cu", 1.91], ["Cu", 1.91], ["Cu", 1.91]], "Voronoi_volume_A3": 6.9, "Bader_charge_e": -1.01}, "host's_atoms_gained_by_each_repeat": 2, "with_the_guests": {"repeat's_area_A2": 81.4, "excess_volume_A3_per_A2": 0.6, "disturbed_atoms_per_nm2": 44.2, "thickness_of_their_layer_A": 5.9, "change_in_pairs_within_3.05_A_per_nm2": {"Cu–Cu": -29.5}, "shortest_distances_A": {"Cu–Cu": {"here": 2.35, "in_the_bulk": 2.53}}, "roomiest_hole's_distance_to_its_atoms_A": {"here": 2.28, "in_the_bulk": 1.79}}, "clean": {"repeat's_area_A2": 81.4, "excess_volume_A3_per_A2": 0.3, "disturbed_atoms_per_nm2": 46.7, "thickness_of_their_layer_A": 6.3, "change_in_pairs_within_3.05_A_per_nm2": {"Cu–Cu": -11.1}, "shortest_distances_A": {"Cu–Cu": {"here": 2.29, "in_the_bulk": 2.53}}, "roomiest_hole's_distance_to_its_atoms_A": {"here": 1.98, "in_the_bulk": 1.79}}}, "structure": {"repeat_in_the_plane_A": [[7.5851, 0.0, 0.0], [2.5284, 10.727, 0.0]], "lower_crystal": {"fills_the_heights_below_A": -0.211, "vectors_A": [[-2.5284, 0.0, 0.0], [0.0, -10.727, 0.0], [1.2642, -4.1716, 0.4214]], "atoms_A": [["Cu", -1.264, 0.0, 0.0]]}, "atoms_between_A": [["Cu", 6.321, 0.002, -0.003], ["Cu", 3.793, 0.0, 0.0], ["Cu", 1.264, -0.002, 0.003], ["Cu", 7.575, 6.554, 0.412], ["Cu", 5.043, 6.552, 0.419], ["Cu", 2.515, 6.552, 0.428], ["Cu", 3.81, 2.38, 0.845], ["Cu", 6.339, 2.385, 0.846], ["Cu", 1.279, 2.381, 0.846], ["Cu", 7.582, 8.936, 1.256], ["Cu", 5.047, 8.932, 1.263], ["Cu", 2.52, 8.936, 1.265], ["Cu", 6.318, 4.765, 1.69], ["Cu", 3.787, 4.762, 1.691], ["Cu", 1.251, 4.764, 1.694], ["Cu", 5.089, 0.596, 2.109], ["Cu", 7.61, 0.59, 2.114], ["Cu", 2.555, 0.589, 2.119], ["Cu", 6.302, 7.142, 2.517], ["Cu", 3.764, 7.138, 2.533], ["Cu", 8.816, 7.146, 2.533], ["Cu", 7.6, 2.976, 2.951], ["Cu", 5.074, 2.98, 2.954], ["Cu", 2.543, 2.966, 2.954], ["Cu", 6.354, 9.523, 3.349], ["Cu", 3.801, 9.513, 3.376], ["Cu", 8.864, 9.528, 3.381], ["Cu", 2.482, 5.345, 3.795], ["Cu", 5.017, 5.357, 3.805], ["Cu", 7.537, 5.373, 3.818], ["Cu", 1.315, 1.171, 4.224], ["Cu", 3.877, 1.185, 4.225], ["Cu", 6.383, 1.195, 4.236], ["Cu", 5.054, 7.715, 4.608], ["Cu", 2.472, 7.716, 4.631], ["Cu", 7.547, 7.743, 4.674], ["Cu", 6.31, 3.588, 5.047], ["Cu", 1.241, 3.55, 5.054], ["Cu", 3.777, 3.551, 5.063], ["Cu", 5.164, 10.095, 5.415], ["Cu", 7.681, 10.13, 5.501], ["Cu", 2.584, 10.115, 5.506], ["Cu", 3.679, 5.924, 5.924], ["Cu", 8.723, 5.914, 5.933], ["Cu", 6.18, 5.954, 5.991], ["Cu", 2.62, 1.715, 6.306], ["Cu", 7.713, 1.732, 6.35], ["Cu", 5.167, 1.773, 6.392], ["Cu", 3.818, 8.286, 6.612], ["Cu", 8.853, 8.341, 6.796], ["Cu", 6.313, 8.357, 6.801], ["Cu", 4.839, 4.211, 7.184], ["Cu", 2.383, 4.032, 7.197], ["Cu", 7.508, 4.118, 7.214], ["Cu", 4.097, 10.569, 7.513], ["Cu", 6.595, 10.654, 7.627], ["Cu", 9.13, 10.705, 7.871], ["Cu", 2.314, 6.362, 7.985], ["Cu", 7.405, 6.57, 8.039], ["C", 6.766, 2.094, 8.048], ["Cu", 4.852, 6.762, 8.245], ["C", 5.714, 2.895, 8.39], ["Cu", 3.656, 2.185, 8.448], ["Cu", 1.212, 2.3, 8.618], ["Cu", 2.857, 8.758, 8.758], ["Cu", 7.936, 8.791, 9.075], ["Cu", 5.576, 9.12, 9.108], ["Cu", 6.126, 4.789, 9.132], ["C", 3.336, 6.959, 9.677], ["Cu", 2.704, 4.036, 9.834], ["Cu", 1.464, 0.081, 9.862], ["Cu", 6.92, 1.391, 9.97], ["C", 2.541, 5.953, 10.094], ["Cu", 8.238, 5.505, 10.149], ["Cu", 4.634, 0.249, 10.22], ["Cu", 4.98, 2.895, 10.254], ["Cu", 6.326, 7.015, 10.334], ["Cu", 9.46, 9.844, 10.75], ["Cu", 4.098, 8.367, 10.798], ["Cu", 2.788, 1.844, 10.894], ["Cu", 8.267, 3.141, 11.101], ["Cu", 4.254, 5.861, 11.31], ["Cu", 1.837, 7.453, 11.431], ["Cu", 6.31, 4.587, 11.472], ["Cu", 7.366, 8.85, 11.599], ["Cu", 5.335, 10.182, 11.831], ["Cu", 0.693, 0.842, 12.041], ["Cu", 6.198, 2.193, 12.221], ["Cu", 1.973, 5.005, 12.285], ["Cu", 4.062, 3.618, 12.317], ["Cu", 7.47, 6.421, 12.535], ["Cu", 5.389, 7.761, 12.714], ["Cu", 3.205, 9.197, 12.874], ["Cu", 8.663, 10.57, 12.947], ["Cu", 4.061, 1.216, 13.002], ["Cu", 1.982, 2.624, 13.229], ["Cu", 7.52, 3.994, 13.449], ["Cu", 5.34, 5.412, 13.562], ["Cu", 3.227, 6.79, 13.576], ["Cu", 8.694, 8.194, 13.743], ["Cu", 6.596, 9.577, 13.939], ["Cu", 1.982, 0.244, 14.096], ["Cu", 7.46, 1.61, 14.276], ["Cu", 5.345, 3.024, 14.392], ["Cu", 3.206, 4.434, 14.496], ["Cu", 8.723, 5.811, 14.621], ["Cu", 6.62, 7.185, 14.801], ["Cu", 4.499, 8.571, 14.927], ["Cu", 2.385, 9.974, 15.077], ["Cu", 5.319, 0.643, 15.178], ["Cu", 3.238, 2.035, 15.32], ["Cu", 1.136, 3.408, 15.528], ["Cu", 6.612, 4.81, 15.648], ["Cu", 4.492, 6.204, 15.775], ["Cu", 2.384, 7.586, 15.873], ["Cu", 7.87, 8.978, 16.026], ["Cu", 5.752, 10.371, 16.189], ["Cu", 1.141, 1.026, 16.358], ["Cu", 6.606, 2.418, 16.495], ["Cu", 4.489, 3.83, 16.61], ["Cu", 2.377, 5.21, 16.753], ["Cu", 7.866, 6.595, 16.894]], "upper_crystal": {"fills_the_heights_above_A": 16.965, "vectors_A": [[7.5851, 0.0, 0.0], [2.5284, 10.727, 0.0], [-2.107, 1.3905, 0.1405]], "atoms_A": [["Cu", 0.281, 6.595, 16.894]]}}, "notes_on_the_results": {"doubts": ["Fewer than two of the independent searches ended on a form that r²SCAN puts within 0.03 J/m² of this one, so a lower one may well exist."]}, "run_times": ["search for the boundary's low forms, on the learned potentials NEP89, PET-MAD-XS and PET-MAD, 3 runs: 3,709 to 3,881 s each on 32 vCPUs (AMD EPYC, Intel Xeon).", "anneals by molecular dynamics, and relaxations with a learned potential, and not DFT (242 atoms): 364 s on one shared H100.", "r²SCAN relaxation of a form of the boundary, in our DFT code, 9 runs (236 to 242 atoms): 264 to 1,051 s each on 16 vCPUs (AMD EPYC, Intel Xeon, Intel Xeon 6975P-C, Intel Xeon Platinum 8488C).", "r²SCAN single points of the grains' perfect crystals, in our DFT code, 2 runs (1 atoms): 10 to 14 s each on one H200.", "r²SCAN relaxation of the clean boundary, in our DFT code (228 atoms): 11 s on one H200.", "relaxations of the guest in the perfect crystal's holes, on the learned potential PET-MAD (145 atoms): 98 s on 32 vCPUs (AMD EPYC).", "r²SCAN relaxation of the guest in the perfect crystal, in our DFT code, 2 runs (144 to 145 atoms): 13 to 19 s each on one H200.", "r²SCAN single point of the perfect supercell, in our DFT code (144 atoms): 45 s on 16 vCPUs (AMD EPYC).", "r²SCAN single point of the guest in the perfect crystal, in our DFT code (145 atoms): 86 s on one H200.", "r²SCAN single point of the perfect supercell, in our DFT code (144 atoms): 127 s on one H200.", "PBEsol relaxation of the bulk, in our DFT code (1 atoms): 6 s on 16 vCPUs (AMD EPYC).", "PBEsol single point of the guest in the perfect crystal, in our DFT code (145 atoms): 51 s on one H200.", "PBEsol single point of the perfect supercell, in our DFT code (144 atoms): 35 s on one H200.", "RPBE relaxation of the bulk, in our DFT code (1 atoms): 6 s on 16 vCPUs (AMD EPYC).", "RPBE single point of the guest in the perfect crystal, in our DFT code (145 atoms): 93 s on one H200.", "RPBE single point of the perfect supercell, in our DFT code (144 atoms): 41 s on one H200.", "r²SCAN single point of the bicrystal with its guests, in our DFT code (240 atoms): 1,901 s on 32 vCPUs (Intel Xeon).", "PBEsol single point of the bicrystal with its guests, in our DFT code (240 atoms): 2,160 s on 32 vCPUs (Intel Xeon).", "PBEsol single points of the grains' perfect crystals, in our DFT code (1 atoms): 10 s on one H200.", "RPBE single point of the bicrystal with its guests, in our DFT code (240 atoms): 1,407 s on 32 vCPUs (AMD EPYC 9755).", "RPBE single points of the grains' perfect crystals, in our DFT code (1 atoms): 10 s on one H200.", "r²SCAN single point of the bicrystal, in our DFT code (228 atoms): 74 s on one H200.", "PBEsol single point of the bicrystal, in our DFT code (228 atoms): 44 s on one H200.", "RPBE single point of the bicrystal, in our DFT code (228 atoms): 41 s on one H200.", "r²SCAN transmission in our DFT code (337 atoms): 218 s on one H100.", "PBEsol transmission in our DFT code (337 atoms): 241 s on one H100.", "LAK transmission in our DFT code (337 atoms): 261 s on one H100.", "r²SCAN transmission in our DFT code (331 atoms): 204 s on one H200.", "PBEsol transmission in our DFT code (331 atoms): 165 s on one H200.", "LAK transmission in our DFT code (331 atoms): 230 s on one H200.", "r²SCAN relaxation of the boundary with its guests taken out again, in our DFT code (232 atoms): 674 s on 16 vCPUs (Intel Xeon 6975P-C)."]}